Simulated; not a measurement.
{"series": "Capture at the levels of W_Hf in Hf₀.₅Zr₀.₅O₂ in hafnia's polar orthorhombic form, with Hf and Zr in alternate (001) planes", "what_changes": "the charge", "about": "These values are gathered from the members' own records, and the series may have further members that aren't given here. A pair of members is compared in the methods that have both. The methods disagree on it if two put it in opposite orders, each by more than any stated margin, and it's otherwise too close to tell if one is within that margin. Signs are counted likewise. A percentage is null where the mean size is within the margin. Agreement between methods doesn't show that they're right.", "quantities": [{"quantity": "the level above the valence band, in eV", "methods_and_checks": ["DFT, in supercells of 120 to 224 sites, with the screened hybrid HSE06, r²SCAN with 1/ε∞ of exact exchange (DD-r²SCAN), the middle-range hybrid HISS and plain r²SCAN. Each has its own band edges and its own curves, along the line between the two charges' minima. A small v is a vacancy. HSE06's levels passed their lab check, missing 55 measured ones, mostly in Si, Ge and GaN, by 0.13 eV on average (10% of the gap), while HISS's and r²SCAN's failed it. HSE06's differences within a host missed by 0.14 eV, nearly their own mean size, its only three in oxides were about 0.4 eV too shallow, and no gate oxide or silicon nitride was checked."], "members": [{"member": "(+2/+1)", "HSE06": 3.06, "DD-r²SCAN": 3.34, "HISS": 3.41, "r²SCAN": 2.45}, {"member": "(+1/0)", "HSE06": 3.45, "DD-r²SCAN": 3.69, "HISS": 3.87, "r²SCAN": 2.77}, {"member": "(0/-1)", "HSE06": 4.74, "DD-r²SCAN": 5.07, "HISS": 5.36, "r²SCAN": 4.01}, {"member": "(-1/-2)", "note": "-2 is never the stable charge.", "HSE06": 5.06, "DD-r²SCAN": 5.52, "HISS": 5.93, "r²SCAN": 4.16}, {"member": "(-2/-3)", "note": "-2 is never the stable charge.", "HSE06": 5.01, "DD-r²SCAN": 5.5, "HISS": 5.88, "r²SCAN": 4.13}, {"member": "(-3/-4)", "note": "Its own record has further notes. It's outside the gap in r²SCAN.", "HSE06": 5.37, "DD-r²SCAN": 5.88, "HISS": 6.22, "r²SCAN": 4.56}, {"member": "(-5/-6)", "note": "-5 is never the stable charge. Its own record has further notes. It's outside the gap in r²SCAN. The search for starts, in HSE06 or r²SCAN, met a state well under its own lowest W_Hf(-6), at this charge or another, in which the host had rearranged further or another defect had formed. That state wasn't taken as a start.", "HSE06": 5.46, "DD-r²SCAN": 5.99, "HISS": 6.36, "r²SCAN": 4.68}], "agreement": {"margin": 0.03, "all methods": {"on_each_member's_sign": {"agree": 7, "disagree": 0}, "on_each_pair's_order": {"agree": 20, "disagree": 0}}, "DD-r²SCAN against HSE06": {"on_each_member's_sign": {"agree": 7, "disagree": 0}, "on_each_pair's_order": {"agree": 20, "disagree": 0}, "mean_difference": 0.406, "mean_absolute_difference_as_percent_of_the_mean_size": 8.8, "mean_absolute_difference_in_changes_between_members_as_percent_of_their_mean_size": 13.1}, "HISS against HSE06": {"on_each_member's_sign": {"agree": 7, "disagree": 0}, "on_each_pair's_order": {"agree": 21, "disagree": 0}, "mean_difference": 0.697, "mean_absolute_difference_as_percent_of_the_mean_size": 15.2, "mean_absolute_difference_in_changes_between_members_as_percent_of_their_mean_size": 24.6}, "r²SCAN against HSE06": {"on_each_member's_sign": {"agree": 7, "disagree": 0}, "on_each_pair's_order": {"agree": 20, "disagree": 0}, "mean_difference": -0.77, "mean_absolute_difference_as_percent_of_the_mean_size": 16.8, "mean_absolute_difference_in_changes_between_members_as_percent_of_their_mean_size": 11.9}}}, {"quantity": "the mean of the two charges' relaxation energies, in eV", "methods_and_checks": ["DFT, in supercells of 120 to 224 sites, with the screened hybrid HSE06, r²SCAN with 1/ε∞ of exact exchange (DD-r²SCAN), the middle-range hybrid HISS and plain r²SCAN. Each has its own band edges and its own curves, along the line between the two charges' minima. A small v is a vacancy. These missed their lab check: 20 in HSE06, mostly in GaN, were too large by 0.17 eV on average (53% of their mean), as an offset and not a factor, though changes within a host were good to 28%."], "members": [{"member": "(+2/+1)", "HSE06": 0.96, "HISS": 1.06, "r²SCAN": 0.86}, {"member": "(+1/0)", "HSE06": 0.94, "DD-r²SCAN": 0.97, "HISS": 1.03, "r²SCAN": 0.85}, {"member": "(0/-1)", "note": "HSE06's, DD-r²SCAN's, HISS's and r²SCAN's rest on an extended curve.", "DD-r²SCAN": 1.39, "HISS": 1.47, "r²SCAN": 1.2}, {"member": "(-1/-2)", "note": "-2 is never the stable charge. HSE06's, DD-r²SCAN's, HISS's and r²SCAN's rest on an extended curve.", "HSE06": 1.12, "DD-r²SCAN": 1.16, "HISS": 1.18, "r²SCAN": 1.1}, {"member": "(-2/-3)", "note": "-2 is never the stable charge. HSE06's, DD-r²SCAN's, HISS's and r²SCAN's rest on an extended curve.", "HSE06": 1.32, "DD-r²SCAN": 1.38, "HISS": 1.48, "r²SCAN": 1.15}, {"member": "(-3/-4)", "note": "Its own record has further notes.", "DD-r²SCAN": 1.04, "HISS": 1.09, "r²SCAN": 0.87}, {"member": "(-5/-6)", "note": "-5 is never the stable charge. Its own record has further notes. In r²SCAN the relaxation energy of W_Hf(-6) is from a calculated point that the curves leave out, where the carrier has partly spread.", "HSE06": 1.09, "DD-r²SCAN": 1.12, "HISS": 1.18, "r²SCAN": 0.91}]}, {"quantity": "the classical barrier to capturing an electron, in eV, where the level is in the gap and the curves give one under 2.5", "methods_and_checks": ["DFT, in supercells of 120 to 224 sites, with the screened hybrid HSE06, r²SCAN with 1/ε∞ of exact exchange (DD-r²SCAN), the middle-range hybrid HISS and plain r²SCAN. Each has its own band edges and its own curves, along the line between the two charges' minima. A small v is a vacancy. These missed their lab check: half of 16 in HSE06 were 0.12 to 2.3 eV where the measured activation energy is under 0.09, so a high one doesn't show that the real capture is slow."], "members": [{"member": "(+2/+1)", "note": "DD-r²SCAN's, HISS's and r²SCAN's rest on an extended curve."}, {"member": "(+1/0)"}, {"member": "(0/-1)", "note": "HSE06's, DD-r²SCAN's, HISS's and r²SCAN's rest on an extended curve.", "HSE06": 0.04, "DD-r²SCAN": 0.0, "HISS": 0.02}, {"member": "(-1/-2)", "note": "-2 is never the stable charge. HSE06's, DD-r²SCAN's, HISS's and r²SCAN's rest on an extended curve.", "HSE06": 0.06, "DD-r²SCAN": 0.02, "HISS": 0.07}, {"member": "(-2/-3)", "note": "-2 is never the stable charge. DD-r²SCAN's rests on an extended curve."}, {"member": "(-3/-4)", "note": "Its own record has further notes.", "DD-r²SCAN": 0.08}, {"member": "(-5/-6)", "note": "-5 is never the stable charge. Its own record has further notes."}]}, {"quantity": "the classical barrier to capturing a hole, in eV, where the level is in the gap and the curves give one under 2.5", "methods_and_checks": ["DFT, in supercells of 120 to 224 sites, with the screened hybrid HSE06, r²SCAN with 1/ε∞ of exact exchange (DD-r²SCAN), the middle-range hybrid HISS and plain r²SCAN. Each has its own band edges and its own curves, along the line between the two charges' minima. A small v is a vacancy. These missed their lab check: half of 16 in HSE06 were 0.12 to 2.3 eV where the measured activation energy is under 0.09, so a high one doesn't show that the real capture is slow."], "members": [{"member": "(+2/+1)"}, {"member": "(+1/0)", "note": "HSE06's, DD-r²SCAN's, HISS's and r²SCAN's rest on an extended curve."}, {"member": "(0/-1)", "note": "HSE06's is over 2.5."}, {"member": "(-1/-2)", "note": "-2 is never the stable charge. HSE06's is over 2.5."}, {"member": "(-2/-3)", "note": "-2 is never the stable charge. HSE06's is over 2.5."}, {"member": "(-3/-4)", "note": "Its own record has further notes. HSE06's is over 2.5."}, {"member": "(-5/-6)", "note": "-5 is never the stable charge. Its own record has further notes. HSE06's is over 2.5."}]}]}